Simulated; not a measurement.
{"title": "SiH₂Cl₂(g) → SiHCl₂* + H*, at the two atoms of one dimer (bare Ge and bare B) on Ge(001)-2×1", "sort": "dissociative adsorption", "process": "epitaxy on Ge from the vapour, or its doping, pretreatment or contamination", "equation": "SiH₂Cl₂(g) → SiHCl₂* + H*", "surface": "Ge(001)-2×1: rows of dimers, eight to a cell. It is clean. The site is the two atoms of one dimer (Ge and B), which are bare. In the equation, * marks a group on the surface.", "molecules": ["dichlorosilane"], "series": [{"series": "dissociative adsorption, as the site's atoms change (reaction: SiH₂Cl₂(g) → SiHCl₂* + H*; crystal: Ge; face: (001)-2×1; cover of the other sites: none; site: the two atoms of one dimer)", "what_changes": "the site's atoms", "here": "at the two atoms of one dimer (bare Ge and bare B)"}, {"series": "dissociative adsorption, as the reaction changes (crystal: Ge; face: (001)-2×1; cover of the other sites: none; at the two atoms of one dimer (bare Ge and bare B))", "what_changes": "the reaction", "here": "SiH₂Cl₂(g) → SiHCl₂* + H*"}], "method": {"slab": "The slab has 7 atomic layers, and was built at the bulk's r²SCAN+rVV10 lattice constants. Its lowest two layers are held, as is the underside's ending of H. The top's reconstruction and cover were chosen, and weren't tested against others. For this record DFT relaxed all but the 64 held atoms of the slab's 144 (BGe₁₁₁H₃₂), in a periodic cell of 16.00 by 16.00 Å at 90° (2.56 nm²) that is 27.5 Å high.", "dft": "Plane-wave PAW DFT in our DFT code, with a cutoff of 510 eV (around which the plane waves fade out), the single k-point (0.25, 0.25), Gaussian smearing of 0.02 eV and a dipole correction. Each gas is one molecule in a box, at the same cutoff. Structures were converged on r²SCAN+rVV10's own forces, to 0.03 eV/Å unless a doubt says otherwise, by our optimiser, in which a learned potential only chooses the next point. Each energy is then a single point with a search for lower electronic states, magnetic ones included. The values in HSE06-D3(BJ), rev-vdW-DF2 and RPBE are such single points on r²SCAN+rVV10's structures, and not those methods' own minima or saddles. RPBE has no dispersion term, so can put a state that dispersion binds, as it does a large adsorbed molecule, far too high.", "search": "Paths were searched with the potential PET-MAD (PET-MAD-S 1.6, learned from r²SCAN without spin), with D3(BJ) added. From 2 choices of reacting atoms it relaxed 283 poses with the bonds half made, tried to climb from 31 of them to saddles, and drove the bonds from 46 other starts, and found 11 paths, repeats included. The choices were of these sorts: SiHCl₂ goes to the Ge atom and H to the B atom; SiHCl₂ goes to the B atom and H to the Ge atom. Some of those tries were on this slab with its other bare atoms of group IV capped by H, since the potential can let them catch the fragments. A saddle from there was only a first guess on the bare slab. 3 of the lowest paths were then tried in DFT. The record gives one that runs downhill from the gas if there is one, and otherwise the lowest, preferring those without side reactions. Each saddle has a negative curvature in DFT, and was followed down on both sides. A lower path, or another reaction altogether, may exist. Any barrier between the gas and the path's start wasn't searched for in DFT.", "zero_point_terms": "They are harmonic, from the vibrations of 11 atoms at and around the reacting bonds, with all the others held. Each is for r²SCAN+rVV10's own states, and needn't suit a method whose value is between others.", "warnings": "The optimiser's points go through the program's interface for dynamics, which can warn of a trajectory's energy whenever the search jumps to an unrelated structure. A real change of electronic state at a given structure shows against its single point, and is then listed as a doubt."}, "known_errors": ["This sort of step missed our check against measurements. Against 3 measured activation energies of hydrides' and HCl's sticking on Si(001) and Ge(001), with zero-point terms added and the lowest of our mechanisms for each, r²SCAN+rVV10 was off by 0.33 eV on average (98% of their mean size), and too low in each. On the same structures the error was 0.26 eV (77%) in HSE06-D3(BJ), 0.21 eV (62%) in rev-vdW-DF2, 0.19 eV (57%) in RPBE. An apparent activation energy of sticking is only a rough measure of the saddle's energy from the gas.", "In 94 random steps of this kind, a second search with two to four times the tries found a path more than 0.1 eV lower, or one with no barrier, in 6, where barriers averaged 1.0 eV. Six slower ones hadn't ended, and neither search can find a mechanism that wasn't among its routes.", "On our structures, mostly of non-metals, VASP's single points repeated 133 of r²SCAN+rVV10's barriers to 0.008 eV on average (1% of their mean size), and 159 reaction energies to 0.012 eV (1%). A finer k-mesh moved such values by under 0.01 eV on average (under 1%), and by 0.17 eV at most.", "Energies are electronic ones, extrapolated to no smearing, with no zero-point, thermal or entropy terms and no spin–orbit coupling. They hold for this slab and coverage, and the slab's size wasn't varied for this case."], "doubts": ["Some of these results are doubtful; see the notes after them."], "reacting_bonds": {"site_and_mechanism": "SiHCl₂ goes to the B atom and H to the Ge atom", "bonds_to_form": ["Si145–B12", "H148–Ge11"], "bonds_to_break": ["Si145–H148"]}, "outcome": "One saddle was found on the path.", "values": [{"quantity": "barrier, for a later part of the step", "definition": "The energy of the saddle less that of the path's start.", "eV": {"r²SCAN+rVV10": 0.35, "HSE06-D3(BJ)": 0.34, "rev-vdW-DF2": 0.36, "RPBE": 0.45}, "agreement": "The slab's 3 methods with dispersion span 0.02 eV, or 6% of r²SCAN+rVV10's value.", "zero_point_term_to_add_eV": {"r²SCAN+rVV10": -0.02}}, {"quantity": "saddle's energy from the gas, for a later part of the step", "definition": "The energy of the saddle less that of the reactants apart. It's negative where the saddle lies below the gas's level.", "eV": {"r²SCAN+rVV10": -0.45, "HSE06-D3(BJ)": -0.73, "rev-vdW-DF2": -0.36, "RPBE": 0.36}, "agreement": "The slab's 3 methods with dispersion agree on the sign, and span 0.37 eV, or 82% of r²SCAN+rVV10's value. RPBE, without dispersion, has the opposite sign to r²SCAN+rVV10.", "zero_point_term_to_add_eV": {"r²SCAN+rVV10": -0.01}}, {"quantity": "reverse barrier, for a part of the step, with further reactions", "definition": "The energy of the saddle less that of the path's end. It isn't that of the equation as written, since other bonds have changed too (in the path's end, B12–H148 formed, and Ge11–B12 parted).", "eV": {"r²SCAN+rVV10": 1.0, "HSE06-D3(BJ)": 1.0, "rev-vdW-DF2": 1.08, "RPBE": 1.06}, "agreement": "The slab's 3 methods with dispersion span 0.08 eV, or 8% of r²SCAN+rVV10's value.", "zero_point_term_to_add_eV": {"r²SCAN+rVV10": 0.01}}, {"quantity": "reaction energy, with further reactions", "definition": "The energy of the path's end less that of the reactants apart. It's negative where the step releases energy. The product is the minimum in which this path ends, and may not be the lowest. It isn't that of the equation as written, since other bonds have changed too (in the path's end, B12–H148 formed, and Ge11–B12 parted).", "eV": {"r²SCAN+rVV10": -1.45, "HSE06-D3(BJ)": -1.73, "rev-vdW-DF2": -1.44, "RPBE": -0.71}, "agreement": "The slab's 3 methods with dispersion agree on the sign, and span 0.29 eV, or 20% of r²SCAN+rVV10's value. RPBE, without dispersion, has the same sign as r²SCAN+rVV10.", "zero_point_term_to_add_eV": {"r²SCAN+rVV10": -0.01}}, {"quantity": "reaction energy to the lowest product found", "definition": "The same equation's energy, to the lowest product of a separate search over sites and conformers, which a learned potential proposed and DFT relaxed. No path to that product was calculated. This case's series take this value. Its route or site, before it relaxed: SiHCl₂ goes to the B atom and H to the Ge atom. In it Ge11 is bonded to H148, B12, Ge23 and Ge27; B12 is bonded to Si145, Ge24, Ge28 and Ge11; Si145 is bonded to H149, B12, Cl146 and Cl147; H148 is bonded to Ge11.", "eV": {"r²SCAN+rVV10": -2.07, "HSE06-D3(BJ)": -2.33, "rev-vdW-DF2": -1.81, "RPBE": -1.06}, "agreement": "The slab's 3 methods with dispersion agree on the sign, and span 0.52 eV, or 25% of r²SCAN+rVV10's value. RPBE, without dispersion, has the same sign as r²SCAN+rVV10."}], "rate_constants": {"about": "log₁₀ of rates in s⁻¹ over one saddle at one site, by harmonic transition-state theory. Each takes its method's energies, and r²SCAN+rVV10's quantum vibrations of the atoms that the zero-point terms cover, with those under 50 cm⁻¹ raised to that. The spread is that of the methods with dispersion. It isn't the whole error, since tunnelling, other paths, anharmonic motion and the other atoms' entropy are left out. None is given where a barrier is too low for the theory, or from a molecule that the method binds by under 3kT. They haven't been checked against measurements, and aren't rates of growth or etching.", "tables": [{"of": "From the gas over the saddle. It's for a free site and an ideal gas at 1 Torr, and holds while adsorbed molecules mostly desorb again. None is given where they would mostly fill the site. That saddle is only a later part's, and an earlier one may lie higher.", "rates": [{"celsius": 300, "log10_per_second": {"r²SCAN+rVV10": null, "HSE06-D3(BJ)": null, "rev-vdW-DF2": 4.0, "RPBE": -2.3}}, {"celsius": 400, "log10_per_second": {"r²SCAN+rVV10": 4.3, "HSE06-D3(BJ)": null, "rev-vdW-DF2": 3.6, "RPBE": -1.7}}, {"celsius": 500, "log10_per_second": {"r²SCAN+rVV10": 4.0, "HSE06-D3(BJ)": null, "rev-vdW-DF2": 3.4, "RPBE": -1.3}}]}, {"of": "From the path's start over the saddle. The molecule can desorb instead, so this doesn't rank gases by how readily they react. That saddle is only a later part's, and an earlier one may lie higher.", "rates": [{"celsius": 300, "log10_per_second": {"r²SCAN+rVV10": 9.9, "HSE06-D3(BJ)": 10.1, "rev-vdW-DF2": 9.9, "RPBE": null}, "spread_in_decades": 0.2}, {"celsius": 400, "log10_per_second": {"r²SCAN+rVV10": 10.4, "HSE06-D3(BJ)": 10.5, "rev-vdW-DF2": 10.3, "RPBE": null}, "spread_in_decades": 0.2}, {"celsius": 500, "log10_per_second": {"r²SCAN+rVV10": 10.7, "HSE06-D3(BJ)": 10.8, "rev-vdW-DF2": 10.7, "RPBE": null}, "spread_in_decades": 0.1}]}]}, "notes": ["HSE06-D3(BJ)'s values are less sure, since the program warned of the path's start (dispersion reference change)."], "states": {"about": "All of these are r²SCAN+rVV10's, unless a key names another method. An atom's number is its place in the cell, and a bonded neighbour is any atom within about 1.3 times the sum of the covalent radii, which at a saddle can be a mere contact. Energies count from the surface before the step, with any arriving gas far away. An imaginary wavenumber is from DFT's curvature along a direction that the optimiser's model gave, so its size is a lower limit. Stiff vibrations are the harmonic ones above 1300 cm⁻¹, of the atoms around the reacting bonds alone. Bader's charges are left out where their basins were doubtful, and on a slab with covalent bonds between like atoms, where their signs can mislead. Löwdin's are on another scale, and are too positive by the electrons that their orbitals miss, as their mean shows. Atoms' moments are Hirshfeld's. A slab's gap and edges are those of the whole thin slab at its k-points, surface states and underside included, so they aren't the material's own. Those points omit Γ, so they can overstate even the slab's gap, and serve only to compare states. Where a molecule has no bound empty level, its LUMO is a state of its box. The dipole is the whole cell's, and is positive where its positive end is on top.", "in_order": [{"state": "the surface before the step", "is": "a minimum", "bonded_neighbours_Å": {"Ge11": "B12 2.05, Ge23 2.45, Ge27 2.45", "B12": "Ge11 2.05, Ge28 2.06, Ge24 2.06"}, "loewdin_charges_e": {"Ge11": 0.2, "B12": -0.42, "mean of all atoms": 0.03}, "moments_muB": {"cell": 1.0, "Ge11": 0.34, "B12": 0.18}, "gap_eV": {"r²SCAN+rVV10": 0.49, "HSE06-D3(BJ)": 0.75}, "band_edges_from_the_vacuum_eV": {"r²SCAN+rVV10": {"highest_filled": -4.86, "lowest_empty": -4.37}, "HSE06-D3(BJ)": {"highest_filled": -4.89, "lowest_empty": -4.14}}, "dipole_e_Å": -0.07}, {"state": "the arriving gas", "is": "a molecule of SiH₂Cl₂", "lengths_Å": {"Si145–H148": 1.47}, "stiff_vibrations_per_cm": [2268, 2280], "bonded_neighbours_Å": {"Si145": "H148 1.47, H149 1.47, Cl146 2.04, Cl147 2.04", "H148": "Si145 1.47"}, "loewdin_charges_e": {"Si145": 0.97, "H148": -0.08, "mean of all atoms": 0.07}, "homo_lumo_gap_eV": {"r²SCAN+rVV10": 7.38, "HSE06-D3(BJ)": 8.03}}, {"state": "the path's start", "is": "a minimum", "energy_eV": -0.81, "lengths_Å": {"Si145–B12": 2.04, "H148–Ge11": 3.17, "Si145–H148": 1.87}, "stiff_vibrations_per_cm": [2203, 2284], "bonded_neighbours_Å": {"Ge11": "B12 2.27, Ge27 2.48, Ge23 2.50, Si145 2.89", "B12": "H148 1.24, Si145 2.04, Ge24 2.13, Ge28 2.19, Ge11 2.27", "Si145": "H149 1.48, H148 1.87, B12 2.04, Cl147 2.06, Cl146 2.08, Ge11 2.89", "H148": "B12 1.24, Si145 1.87"}, "loewdin_charges_e": {"Ge11": 0.13, "B12": -0.71, "Si145": 0.99, "H148": 0.17, "mean of all atoms": 0.03}, "moments_muB": {"cell": 1.0, "Ge11": 0.49}, "gap_eV": {"r²SCAN+rVV10": 0.49, "HSE06-D3(BJ)": 0.83}, "dipole_e_Å": -0.26, "other_bonds_since_the_reactants": "Ge11–Si145 and B12–H148 formed"}, {"state": "the saddle", "is": "a saddle", "energy_eV": -0.45, "lengths_Å": {"Si145–B12": 2.13, "H148–Ge11": 2.47, "Si145–H148": 1.72}, "angles_deg": {"H148–Si145–B12": 36, "Si145–H148–Ge11": 115}, "imaginary_wavenumber_per_cm": 362, "stiff_vibrations_per_cm": [2239, 2282], "bonded_neighbours_Å": {"Ge11": "B12 2.21, Ge23 2.46, Ge27 2.47", "B12": "H148 1.24, Si145 2.13, Ge28 2.15, Ge24 2.18, Ge11 2.21", "Si145": "H149 1.47, H148 1.72, Cl146 2.05, Cl147 2.07, B12 2.13, Ge24 2.98", "H148": "B12 1.24, Si145 1.72"}, "loewdin_charges_e": {"Ge11": 0.1, "B12": -0.7, "Si145": 1.02, "H148": 0.18, "mean of all atoms": 0.03}, "moments_muB": {"cell": 1.0, "Ge11": 0.53}, "gap_eV": {"r²SCAN+rVV10": 0.42, "HSE06-D3(BJ)": 0.73}, "dipole_e_Å": -0.16, "other_bonds_since_the_reactants": "Ge24–Si145 formed"}, {"state": "the path's end", "is": "a minimum", "energy_eV": -1.45, "lengths_Å": {"Si145–B12": 1.98, "H148–Ge11": 1.86, "Si145–H148": 2.55}, "stiff_vibrations_per_cm": [1851, 2210], "bonded_neighbours_Å": {"Ge11": "H148 1.86, Ge27 2.48, Ge23 2.48", "B12": "H148 1.30, Si145 1.98, Ge28 2.09, Ge24 2.09", "Si145": "H149 1.48, B12 1.98, Cl147 2.08, Cl146 2.08", "H148": "B12 1.30, Ge11 1.86"}, "loewdin_charges_e": {"Ge11": 0.2, "B12": -0.64, "Si145": 0.94, "H148": 0.03, "mean of all atoms": 0.03}, "moments_muB": {"cell": 1.0, "Ge11": 0.44}, "gap_eV": {"r²SCAN+rVV10": 0.47, "HSE06-D3(BJ)": 0.75}, "dipole_e_Å": -0.3, "other_bonds_since_the_reactants": "B12–H148 formed, and Ge11–B12 parted"}]}, "structures": {"about": "Positions in Å of the reacting groups and the atoms that hold them, with the vacuum along +z. The slab is periodic in its plane, so two bonded atoms may be printed a cell apart. The minima and saddles are r²SCAN+rVV10's.", "the path's start": "Ge11 8.97 8.07 15.20; B12 11.23 7.96 15.02; Ge23 8.18 5.95 14.14; Ge24 11.88 6.19 14.05; Ge27 8.13 10.13 14.11; Ge28 11.79 9.81 14.00; Si145 11.14 7.34 16.96; Cl146 12.97 6.54 17.52; Cl147 10.77 8.91 18.23; H148 12.05 8.48 15.79; H149 10.17 6.26 17.23", "the saddle": "Ge11 8.92 7.96 15.14; B12 11.13 8.01 15.04; Ge23 8.11 5.89 14.10; Ge24 11.82 6.18 14.08; Ge27 8.13 10.06 14.11; Ge28 11.86 9.78 14.06; Si145 11.98 7.29 16.85; Cl146 13.98 6.86 16.71; Cl147 11.86 8.60 18.44; H148 11.09 8.58 16.14; H149 11.21 6.09 17.24", "the path's end": "Ge11 8.37 8.01 15.33; B12 11.51 8.02 15.10; Ge23 8.09 5.87 14.10; Ge24 11.93 6.22 14.11; Ge27 8.09 10.14 14.09; Ge28 11.91 9.80 14.07; Si145 12.15 8.11 16.97; Cl146 14.22 8.14 17.06; Cl147 11.47 9.84 17.89; H148 10.23 8.01 15.30; H149 11.74 7.01 17.88"}, "notes_on_the_results": {"doubts": ["At the path's end both halves lie nearest to B12, for the atoms' sizes. So one hasn't wholly moved to its own site, and the way on to there wasn't calculated.", "At the path's start Si145–H148 parted already. No saddle was located for that, and one may lie higher.", "By the path's end, B12–H148 formed, and Ge11–B12 parted too. The equation doesn't show that, and the energies include it."]}, "run_times": ["relaxations with the learned potential PET-MAD and D3(BJ) (144 atoms): 30 s on 8 vCPUs (Intel Xeon).", "a run of our DFT code that needed more memory, 2 runs (144 atoms): 340 to 517 s each on 16 vCPUs (AMD EPYC).", "r²SCAN+rVV10 relaxation in our DFT code, with the learned potential PET-MAD choosing the steps, 2 runs (144 atoms): 231 to 290 s each on 32 vCPUs (AMD EPYC).", "r²SCAN+rVV10 single point in our DFT code, with a search for lower electronic states, 12 runs (144 to 149 atoms): 245 to 1,415 s each on 16 vCPUs (AMD EPYC, AMD EPYC 9755, Intel Xeon, Intel Xeon 6975P-C).", "search for the step's paths with the learned potential PET-MAD and D3(BJ), 3 runs (149 to 163 atoms): 2,628 to 6,012 s each on 16 vCPUs (AMD EPYC).", "r²SCAN+rVV10 relaxation in our DFT code, with the learned potential PET-MAD choosing the steps, 7 runs (144 to 149 atoms): 434 to 1,882 s each on 16 vCPUs (AMD EPYC, Intel Xeon).", "r²SCAN+rVV10 relaxation of a molecule in our DFT code, with the learned potential PET-MAD choosing the steps (5 atoms): 17 s on 8 vCPUs (AMD EPYC).", "r²SCAN+rVV10 single point of a molecule in our DFT code, with a search for lower electronic states (5 atoms): 21 s on 8 vCPUs (AMD EPYC).", "r²SCAN+rVV10 search for saddles and their ends in our DFT code, with the learned potential PET-MAD choosing the steps (149 atoms): 12,072 s on 16 vCPUs (Intel Xeon).", "rev-vdW-DF2 single point of a molecule in our DFT code, with a search for lower electronic states (5 atoms): 11 s on 8 vCPUs (AMD EPYC).", "RPBE single point of a molecule in our DFT code, with a search for lower electronic states (5 atoms): 7 s on 8 vCPUs (AMD EPYC).", "HSE06-D3(BJ) single point of a molecule in our DFT code, with a search for lower electronic states (5 atoms): 16 s on 8 vCPUs (AMD EPYC).", "rev-vdW-DF2 single point in our DFT code, with a search for lower electronic states, 2 runs (144 to 149 atoms): 283 to 979 s each on 16 vCPUs (AMD EPYC, Intel Xeon).", "RPBE single point in our DFT code, with a search for lower electronic states, 2 runs (144 to 149 atoms): 278 to 332 s each on 16 vCPUs (AMD EPYC).", "HSE06-D3(BJ) single point in our DFT code, with a search for lower electronic states (144 atoms): 37 s on one H200.", "rev-vdW-DF2 single points on 3 structures in our DFT code, with a search for lower electronic states (149 atoms): 4,650 s on 16 vCPUs (Intel Xeon).", "RPBE single points on 3 structures in our DFT code, with a search for lower electronic states (149 atoms): 1,764 s on 16 vCPUs (Intel Xeon).", "HSE06-D3(BJ) single points on 3 structures in our DFT code, with a search for lower electronic states (149 atoms): 139 s on one H100.", "r²SCAN+rVV10 force constants by finite differences in our DFT code, 4 runs (144 to 149 atoms): 2,102 to 6,230 s each on 16 vCPUs (AMD EPYC, Intel Xeon, Intel Xeon 6975P-C).", "r²SCAN+rVV10 force constants by finite differences in our DFT code (5 atoms): 58 s on 8 vCPUs (AMD EPYC).", "search for the lowest product with the learned potential PET-MAD and D3(BJ) (149 atoms): 391 s on 16 vCPUs (AMD EPYC).", "HSE06-D3(BJ) single point in our DFT code, with a search for lower electronic states (149 atoms): 43 s on one H100."]}